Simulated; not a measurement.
{"defect": "a vacancy of S", "passivant": "N", "place": "1.5 Å into the monolayer MoS₂ from interface 1, monolayer MoS₂ under amorphous Al₂O₃", "stack": "amorphous Al₂O₃ on monolayer MoS₂", "series": ["the passivants of one S vacancy (at S24, a vacancy of S) in a stack of amorphous Al₂O₃ on monolayer MoS₂, by the passivant"], "model": "The clean cell has 210 atoms and is 12.7 × 11.0 Å in the plane. It repeats 6 Å of monolayer MoS₂ and 13 Å of amorphous Al₂O₃, with no vacuum. The periodic stack alternates unstrained monolayer MoS₂ with amorphous Al₂O₃, whose outermost O atoms are 11 Å apart, across van der Waals gaps. The oxide's faces have 2.9 hydroxyl groups per nm². The oxide was melted and quenched alone, between flat walls, on the learned potential NEP89, and then annealed on the learned potential PET-MAD, while a restraint kept the film from polarising along the normal. This one was chosen from 8 that r²SCAN+rVV10 relaxed, by their energies, gaps, built-in fields and odd coordinations. r²SCAN+rVV10 aged it by keeping whichever of 168 local disturbances lowered it, and relaxed its atoms and its period. It is one model of many possible local structures. The disorder of so small a cell leaves a built-in field of about 0.4 V/nm in the film, in HSE06, which shifts its levels with depth.", "method": "Plane-wave PAW DFT in our DFT code, with waves that fade out about a cutoff of 510 eV and end at 561, the one k-point (¼, ¼, ¼) and 0.01 eV of Gaussian smearing. The meta-GGA r²SCAN and the screened hybrid HSE06 each relaxed all the atoms, at a fixed lattice. In this stack r²SCAN has rVV10 and HSE06 has D3(BJ), and the others have no dispersion. In the model that corrects for periodic images, the sheet has its bulk crystal's permittivities over one layer's spacing, and a further 0.6 Å of vacuum, with smoothed edges, parts it from the insulator on each side. That width was fitted to the far atoms' potentials in 58 charged states of such stacks with glasses, and in five with h-BN. The learned potential PET-MAD, which knows no charge, relaxed 48 starts of the bare defect and 42 with the passivant, and proposed their forms. Rough neutral single points, and then the relaxed states' orbitals, suggested which charges could be stable with the Fermi level between about -0.3 and 2.4 eV on HSE06's scale below. No charge past ±4 was tried, nor past ±2 in a cell that differs from the clean one only by an O atom or an added H. r²SCAN relaxed the likeliest forms, and any that were built by rule, with the charge +4, +3, +2, +1, 0, −1, −2, −3 or −4 when bare and +3, +2, +1, 0, −1, −2 or −3 with the passivant. In each charge that the bare defect or the passivated one held, it also relaxed any new form among the lowest two that another learned potential found from those forms and 32 or more distortions. For the bare and the passivated defect that search had two rounds, whose starts and forms are counted together, repeats included. The second had more and other distortions, and handed up to twice as many forms to r²SCAN. HSE06 relaxed the lowest of them, and further starts. Each charge's lowest state was then solved again with a free spin and a search for lower electronic states. A charge counts only if it stays at the defect, and its periodic images are removed by this study's own solution of Komsa and Pasquarello's model for layered dielectrics. The single points are only of the charges that HSE06 holds. So small a cell can't show a shallow level. A layer's band edges are calculated apart, in the same functional on a k-mesh, and lined up by the potential at its inner atoms. They are the bulk material's, and lack a thin layer's confinement, though a monolayer's are those of the lone sheet. A crystal's have r²SCAN's shift from spin–orbit coupling, which nothing else has, and a glass's lie in the tails of its bands. No energy has vibrations or temperature.", "known_errors": "Against 10 measured activation energies of H₂'s reaction with dangling bonds and of the H's loss, with zero-point terms, HSE06 was 0.35 eV off on average (16% of their size). That missed our marks, but beat predicting no change between like cases. The others' mean misses were: HISS 0.36 eV (17%), r²SCAN 0.39 eV (18%). At the Si and Ge of a channel, its barriers counted from H₂ in the gas were on average 0.33 eV too low (21%), and its energies to free an H atom 0.48 eV too high (18%). Some of the measured barriers count from H₂ dissolved in the oxide, which could move that first error by 0.1 eV (6%) either way. Those are all in Si, SiGe, SiC or SiO₂, and no other material's, passivant's or step's energy was checked. r²SCAN's anharmonic X–H stretches were on average 2.6% from 12 measured ones, some of them on free surfaces. That failed our check, as it did no better between like cases than predicting no change. Against 10 measured levels of dangling bonds at Si and SiC under SiO₂, HSE06 was 0.58 eV off on average (28% of the gap). That failed our check, as it did no better between like cases than predicting no change. On Si its +1/0 levels were on average 0.31 eV too low (28%), and its 0/−1 levels 0.13 eV too high (12%). On SiC those of a C adatom over a second-layer C, which may not be the measured centre, were 2.01 eV too high (62%). Against 46 measured levels of main-group defects in bulk crystals, placed in the middle of such stacks' channels, HSE06 gave a value for 43, and was 0.13 eV off on average (7% of the gap). That missed our marks, but beat predicting no change between like cases. Against 24 measured levels of transition metals placed likewise, HSE06 was 0.18 eV off on average (13% of the gap). That passed our check. Against 9 measured levels in insulators, which are less surely assigned, HSE06 gave a value for 7, and was 0.54 eV off on average (8% of the insulator's calculated gap), mostly too low. That missed our marks, but beat predicting no change between like cases. Against 36 measured valence offsets at insulators, HSE06 was 0.73 eV off on average (36% of their size), mostly too low. That missed our marks, but beat predicting no change between like cases. HSE06's isotropic hyperfine couplings were a median of 22% from 9 measured ones. That missed our marks, but beat predicting no change between like cases. This stack's HSE06 barrier for holes from MoS₂ into amorphous Al₂O₃, as a mean over its interfaces, is 2.48 eV (75%) under one laboratory's measurement, which was probably on sapphire. A 4×4 k-mesh moved r²SCAN's formation energies of seven defects by up to 0.03 eV (about 1%) in a stack on Si that is 12 Å wide, and a Si vacancy's by 0.18 eV (about 5%) in one of 11 Å. The search for forms had one round unless the method says two, and it can miss a lower one, above all in a glass. After one round, a harder search put some charge over 0.1 eV lower in r²SCAN in 18 of 70 random defects, by 0.55 eV on average (19% of those formation energies) and up to 1.3. After two, a third round did so in 8 of 50 others, by 0.47 eV on average (23% of those formation energies) and up to 1.0. A state with fewer than two unpaired electrons had our DFT code's light search for lower electronic states, and its standard one lowered none of 180 such states. In 139 defects, VASP's r²SCAN levels on the same structures differed by 0.02 eV on average (0.8% of the first layer's HSE06 gap). In 73 cases drawn at random, a wider search from another seed found a passivated form over 0.1 eV lower in r²SCAN for 21, by up to 3.44 eV (74% of its binding energy). In 69 cases, VASP's r²SCAN binding energy on the same structures differed by 0.03 eV on average (0.5%).", "notes": ["Bare: HSE06's charge −1 has opposed spins, and is a broken-symmetry state."], "conventions": "Edges, levels and orbitals count from each functional's own valence edge of monolayer MoS₂, where that layer comes nearest to the bare defect. A built-in field makes that edge vary with depth, which moves any energy that changes the charge. A binding energy is what it takes to remove the passivant, and a reaction energy is negative where passivation gives energy off. An energy at an edge or at mid-gap has the Fermi level there in monolayer MoS₂, and each defect in its lowest held charge. Atoms keep their numbers in the clean stack, added ones follow those, and z runs across the layers. Each near atom is at its periodic image nearest the defect, so a bond may cross the cell's edge. An IAO charge is an atom's charge in our DFT code's intrinsic atomic orbitals.", "band_edges_eV": {"HSE06": {"monolayer MoS₂": {"valence": 0.0, "conduction": 2.12}, "amorphous Al₂O₃": {"valence": -0.53, "conduction": 4.9}}, "HISS": {"monolayer MoS₂": {"valence": 0.0, "conduction": 2.14}, "amorphous Al₂O₃": {"valence": -1.05, "conduction": 5.46}}, "TASK": {"monolayer MoS₂": {"valence": 0.0, "conduction": 1.76}, "amorphous Al₂O₃": {"valence": -0.02, "conduction": 6.09}}, "r²SCAN": {"monolayer MoS₂": {"valence": 0.0, "conduction": 1.73}, "amorphous Al₂O₃": {"valence": -0.01, "conduction": 4.28}}}, "binding_energy_eV": {"against a free N atom": {"with both in charge +1": {"HSE06": 6.03, "HISS": 5.45}, "with both in charge 0": {"HSE06": 5.92, "HISS": 5.44, "r²SCAN": 5.92}, "with both in charge −1": {"HSE06": 6.45, "HISS": 5.72, "r²SCAN": 6.54}, "at the valence edge": {"HSE06": 6.03, "HISS": 5.45, "r²SCAN": 6.04}, "at mid-gap": {"HSE06": 6.11, "HISS": 5.66, "r²SCAN": 6.13}, "at the conduction edge": {"HSE06": 6.38, "HISS": 5.55, "r²SCAN": 6.54}}}, "reaction_energy_at_mid-gap_eV": {"exchanging atoms with N₂ molecules": {"HSE06": -1.2, "HISS": -0.97, "r²SCAN": -1.34}, "from NH₃, giving off 3/2 H₂": {"HSE06": -0.09, "HISS": 0.26, "r²SCAN": -0.34}}, "effect on the gap of monolayer MoS₂": {"bare, it has a deep level in the gap; with the passivant, it has a deep level in the gap": ["HSE06", "HISS", "TASK", "r²SCAN"]}, "lowest_held_charges_as_the_Fermi_level_rises_through_that_gap": {"bare": {"HSE06": ["+1", "0", "−1", "−2"], "HISS": ["+1", "0", "−1", "−2"], "TASK": ["0", "−1"], "r²SCAN": ["0", "−1"]}, "passivated": {"HSE06": ["+1", "0", "−1"], "HISS": ["+1", "0", "−1"], "TASK": ["+1", "0", "−1"], "r²SCAN": ["+1", "0", "−1"]}}, "charge_transition_levels_eV": {"bare": {"+1/0": {"HSE06": 0.11, "HISS": 0.07}, "0/−1": {"HSE06": 1.4, "HISS": 1.14, "TASK": 1.44, "r²SCAN": 1.27}, "−1/−2": {"HSE06": 2.06, "HISS": 1.97, "TASK": 2.06, "r²SCAN": 1.83}}, "passivated": {"+1/0": {"HSE06": 0.23, "HISS": 0.08, "TASK": 0.23, "r²SCAN": 0.12}, "0/−1": {"HSE06": 0.87, "HISS": 0.86, "TASK": 0.8, "r²SCAN": 0.65}}}, "agreement_of_the_functionals": {"spread_of_the_binding_energy_at_mid-gap": "0.47 eV, or 8% of HSE06's binding energy", "all_give_the_reaction_with_the_elements_one_sign": true}, "bare_at_mid-gap_in_HSE06": [{"charge": "0", "net_spin_moment_mu_B": 0, "atoms": [{"atom": "Mo38", "bonds_angstrom": {"S25": 2.354, "S27": 2.37, "S28": 2.371, "S40": 2.373, "S39": 2.382}, "iao_charge": 0.37, "iao_charge_in_the_clean_stack": 0.41}, {"atom": "Mo35", "bonds_angstrom": {"S25": 2.355, "S22": 2.374, "S37": 2.375, "S21": 2.383, "S36": 2.384}, "iao_charge": 0.38, "iao_charge_in_the_clean_stack": 0.41}, {"atom": "Mo23", "bonds_angstrom": {"S25": 2.356, "S11": 2.364, "S14": 2.381, "S13": 2.381, "S10": 2.383}, "iao_charge": 0.38, "iao_charge_in_the_clean_stack": 0.41}], "distances_across_the_defect_angstrom": {"Mo38–Mo35": 3.07, "Mo38–Mo23": 3.07, "Mo35–Mo23": 3.08}, "largest_move_of_a_host_atom_angstrom": {"within 5 Å": 0.14, "beyond": 0.1}, "localised_orbitals": [{"eV": -0.17, "spin": "both", "filling": 1.0, "share_on_the_near_atoms": 0.47, "largest_shares": {"Mo23": 0.1, "Mo35": 0.1, "Mo38": 0.1, "Mo41": 0.04}}, {"eV": 1.76, "spin": "both", "filling": 0.0, "share_on_the_near_atoms": 0.74, "largest_shares": {"Mo35": 0.23, "Mo38": 0.2, "Mo23": 0.14}}, {"eV": 1.79, "spin": "both", "filling": 0.0, "share_on_the_near_atoms": 0.76, "largest_shares": {"Mo23": 0.24, "Mo38": 0.18, "Mo35": 0.16}}], "included_correction_for_periodic_images_eV": 0.0}], "passivated_in_HSE06": [{"charge": "+1", "net_spin_moment_mu_B": 0, "atoms": [{"atom": "N211", "bonds_angstrom": {"Mo23": 1.962, "Mo38": 1.967, "Mo35": 1.97}, "bond_angles_degrees": [99.7, 100.0, 100.4], "iao_charge": -0.57}], "new_bonds_angstrom": {"Mo23–N211": 1.96, "Mo35–N211": 1.97, "Mo38–N211": 1.97}, "largest_move_of_a_host_atom_angstrom": {"within 5 Å": 0.26, "beyond": 0.4}, "localised_orbitals": [{"eV": 0.27, "spin": "both", "filling": 0.0, "share_on_the_near_atoms": 0.56, "largest_shares": {"N211": 0.14, "Mo23": 0.06, "Mo35": 0.05, "Mo38": 0.05}}], "included_correction_for_periodic_images_eV": 0.05}, {"charge": "0", "net_spin_moment_mu_B": 1, "atoms": [{"atom": "N211", "bonds_angstrom": {"Mo38": 1.99, "Mo23": 1.993, "Mo35": 1.994}, "bond_angles_degrees": [98.2, 98.3, 98.7], "iao_charge": -0.61}], "new_bonds_angstrom": {"Mo23–N211": 1.99, "Mo35–N211": 1.99, "Mo38–N211": 1.99}, "largest_move_of_a_host_atom_angstrom": {"within 5 Å": 0.18, "beyond": 0.05}, "hirshfeld_spins": {"N211": 0.33, "Mo17": 0.07, "Mo9": 0.06, "Mo42": 0.06}, "hyperfine_couplings_MHz": [{"atom": "N211", "isotope": "N-14", "isotropic": 35.6, "principal_values": [16.8, 16.9, 73.1]}, {"atom": "Mo9", "isotope": "Mo-95", "isotropic": 7.9, "principal_values": [4.9, 6.2, 12.6]}, {"atom": "Mo12", "isotope": "Mo-95", "isotropic": 7.6, "principal_values": [4.7, 6.2, 11.9]}, {"atom": "Mo42", "isotope": "Mo-95", "isotropic": 7.4, "principal_values": [4.4, 6.2, 11.7]}], "localised_orbitals": [{"eV": 0.97, "spin": "down", "filling": 0.0, "share_on_the_near_atoms": 0.6, "largest_shares": {"N211": 0.21, "Mo23": 0.05, "Mo35": 0.05, "Mo9": 0.04}}], "included_correction_for_periodic_images_eV": 0.0}, {"charge": "−1", "net_spin_moment_mu_B": 0, "atoms": [{"atom": "N211", "bonds_angstrom": {"Mo38": 1.994, "Mo35": 2.008, "Mo23": 2.009}, "bond_angles_degrees": [95.9, 95.9, 96.2], "iao_charge": -0.7}], "new_bonds_angstrom": {"Mo23–N211": 2.01, "Mo35–N211": 2.01, "Mo38–N211": 1.99, "Al99–O135": 2.11}, "largest_move_of_a_host_atom_angstrom": {"within 5 Å": 0.24, "beyond": 0.42}, "localised_orbitals": [{"eV": 0.85, "spin": "both", "filling": 1.0, "share_on_the_near_atoms": 0.55, "largest_shares": {"N211": 0.16, "Mo23": 0.06, "Mo35": 0.06, "Mo38": 0.05}}], "included_correction_for_periodic_images_eV": 0.04, "near_atoms_angstrom": {"N211": [0.09, 0.01, 0.07], "Mo23": [-1.41, -0.85, -0.96], "Mo38": [0.1, 1.72, -0.96], "Mo35": [1.58, -0.86, -0.95], "S25": [0.1, 0.0, -2.64], "S13": [-3.03, 0.0, 0.62], "S10": [-1.47, -2.66, 0.63], "S27": [-1.46, 2.69, 0.59], "S21": [1.64, -2.68, 0.63], "S39": [1.63, 2.71, 0.62], "S36": [3.19, 0.0, 0.63], "Mo26": [-3.09, 1.83, -0.91], "Mo20": [0.08, -3.64, -0.9], "Mo45": [3.25, 1.84, -0.9], "S11": [-1.51, -2.73, -2.43], "S28": [-1.48, 2.75, -2.43], "S22": [1.67, -2.73, -2.45]}}], "charges_tried_and_not_held_with_the_passivant": {"r²SCAN": {"+3": "a hole lay in the stack's own filled states, wholly or in part", "+2": "the charge or a change of bonds went elsewhere in the stack", "−2": "an electron lay in the stack's own empty states, wholly or in part", "−3": "an electron lay in the stack's own empty states, wholly or in part"}}, "run_times": ["r²SCAN relaxation in our DFT code, 25 runs (209 to 210 atoms): 71 to 1,337 s each on 16 vCPUs (AMD EPYC, AMD EPYC 9755, Intel Xeon).", "search of the defect's forms with the learned potential PET-MAD, 4 runs (209 to 210 atoms): 129 to 190 s each on 16 vCPUs (AMD EPYC).", "r²SCAN single point with a search for lower states in our DFT code, 4 runs (209 to 210 atoms): 204 to 1,558 s each on 16 vCPUs (AMD EPYC, Intel Xeon).", "r²SCAN rough single points on the proposed forms in our DFT code, 2 runs (209 to 210 atoms): 70 to 91 s each on 16 vCPUs (Intel Xeon).", "relaxations with a learned potential, and not DFT, 12 runs (209 to 210 atoms): 3 to 14 s each on one shared H100.", "HSE06 relaxation in our DFT code, 8 runs (209 to 210 atoms): 417 to 2,511 s each on 16 vCPUs (AMD EPYC, AMD EPYC 9755, Intel Xeon, Intel Xeon 6975P-C).", "HSE06 single point with a search for lower states in our DFT code (210 atoms): 40 s on one H200.", "HSE06 single point with a search for lower states in our DFT code, 4 runs (209 atoms): 1,100 to 5,719 s each on 16 vCPUs (AMD EPYC, Intel Xeon).", "HISS single point with a search for lower states in our DFT code, 7 runs (209 to 210 atoms): 54 to 114 s each on one H100.", "HISS single point with a search for lower states in our DFT code (210 atoms): 93 s on one H200.", "TASK single point with a search for lower states in our DFT code, 7 runs (209 to 210 atoms): 13 to 31 s each on one H100.", "TASK single point with a search for lower states in our DFT code (210 atoms): 315 s on 16 vCPUs (AMD EPYC).", "r²SCAN relaxation in our DFT code, 18 runs (210 atoms): 13 to 25 s each on one H100.", "r²SCAN single point with a search for lower states in our DFT code, 3 runs (210 atoms): 12 to 20 s each on one H100.", "HSE06 relaxation in our DFT code, 4 runs (210 atoms): 22 to 35 s each on one H100.", "HSE06 single point with a search for lower states in our DFT code, 3 runs (210 atoms): 35 to 41 s each on one H100."]}